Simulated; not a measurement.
{"material": "amorphous Ti₀.₆Er₀.₄O₁.₈ on GaN", "family": "amorphous insulators on GaN and silicon carbide", "design": {"channel": "GaN", "host": "Ti", "guest": "Er", "share": 0.4, "nitrogen": 0}, "what": "one periodic stack of amorphous Ti₀.₆Er₀.₄O₁.₈ and GaN(0001), with two interfaces", "formula": "Er16Ga120Ti24H18N120O81", "method": "Quenched from the melt with the learned potential PET-MAD, and partly relaxed in r²SCAN (our DFT code) with the channel's inner planes held. The barriers use this stack's line-up, HSE06 edges for the channel, and dielectric-dependent PBE0 edges for the vibrating glass. The channel is two mirrored halves, whose backs are capped with hydrogen and face each other across a gap.", "check_against_measurements": {"summary": "Barriers for holes were compared with 18 photoemission values from three groups, mostly of simple oxides on GaN. A change of insulator within one group's values was 0.63 eV off, against 1.03 eV for predicting no change, but among the metal oxides alone it was hardly better than predicting no change. Barriers for electrons failed the same check (1.6 eV off, no better than no change), and oxynitrides, the interface's own dipole and the other properties are unchecked.", "properties": {"barrier for holes": {"bar": "missed, with an error in a change of 0.63 eV, where 0.5 was allowed and predicting no change gives 1.03", "least_change_taken_as_resolved": "0.65 eV"}}, "failed": {"barrier for electrons": "an error in a change of 1.63 eV, against a bar of 0.50 and 1.60 for predicting no change"}}, "caveats": ["The learned potential treated Er as Y. DFT has Er with its 4f shell in the core, so the edges leave out any 4f levels.", "The hybrid's gaps of these glasses can miss those of real films by about 2 eV either way. Silica's is 9.9 eV against a measured 8.9 (Afanas'ev and Stesmans, 2000), and MgO's barriers on GaN are 2.3 eV for holes and 0.1 for electrons, against a measured 1.2 and 2.8 (Supardan and colleagues, 2019)."], "caution": "Some of these results are doubtful; see the notes after them.", "against_photoemission": "This very pair wasn't compared. In the check's TiO₂ on GaN, the insulator's conduction edge over the channel's valence edge is 0.53 eV above one group's measured value, and the barrier for holes is 0.34 eV above one group's measured value. This design may miss by another amount.", "quench_ps": 13.8, "barriers_ev": {"electrons": 0.697, "holes": 1.268}, "r2scan_gap_at_one_k_point_ev": 2.402, "largest_force_left_ev_angstrom": 0.311, "structure_from_learned_potential": {"lattice_angstrom": [[9.567, 5.524, 0.0], [-9.567, 5.524, 0.0], [0.0, 0.0, 45.651]], "sites_fractional": [["Ga", 0.006, 0.5032, 0.6152], ["Ga", 0.1632, 0.8342, 0.6168], ["Ga", 0.0031, 0.0076, 0.6121], ["Ga", 0.1702, 0.3378, 0.6126], ["Ga", 0.3373, 0.6704, 0.6186], ["Ga", 0.3318, 0.1702, 0.6157], ["Ga", 0.5025, 0.5031, 0.6073], ["Ga", 0.6742, 0.8398, 0.6158], ["Ga", 0.5055, 0.0041, 0.616], ["Ga", 0.6716, 0.3338, 0.6172], ["Ga", 0.8351, 0.668, 0.6132], ["Ga", 0.8394, 0.171, 0.6156], ["N", 0.1728, 0.6718, 0.602], ["N", 0.3356, 0.0036, 0.6024], ["N", 0.1711, 0.1719, 0.5991], ["N", 0.3372, 0.5067, 0.6002], ["N", 0.503, 0.835, 0.6024], ["N", 0.5035, 0.3346, 0.602], ["N", 0.6688, 0.6703, 0.5999], ["N", 0.8352, 0.0039, 0.5997], ["N", 0.6697, 0.1696, 0.601], ["N", 0.8362, 0.5001, 0.6011], ["N", 0.0003, 0.8373, 0.6002], ["N", 0.0044, 0.3379, 0.6001], ["Ga", 0.1679, 0.6677, 0.5588], ["Ga", 0.3336, 0.9998, 0.5589], ["Ga", 0.1675, 0.1672, 0.557], ["Ga", 0.3323, 0.5016, 0.557], ["Ga", 0.5, 0.8334, 0.559], ["Ga", 0.5007, 0.3314, 0.5576], ["Ga", 0.6687, 0.6692, 0.5568], ["Ga", 0.8331, 0.0008, 0.5576], ["Ga", 0.667, 0.1668, 0.5584], ["Ga", 0.8337, 0.4992, 0.5582], ["Ga", 0.0009, 0.834, 0.5576], ["Ga", 0.9995, 0.3336, 0.5577], ["N", 0.0, 0.5, 0.5437], ["N", 0.1667, 0.8333, 0.5437], ["N", 0.0, 0.0, 0.5437], ["N", 0.1667, 0.3333, 0.5437], ["N", 0.3333, 0.6667, 0.5437], ["N", 0.3333, 0.1667, 0.5437], ["N", 0.5, 0.5, 0.5437], ["N", 0.6667, 0.8333, 0.5437], ["N", 0.5, 0.0, 0.5437], ["N", 0.6667, 0.3333, 0.5437], ["N", 0.8333, 0.6667, 0.5437], ["N", 0.8333, 0.1667, 0.5437], ["Ga", 0.0, 0.5, 0.5008], ["Ga", 0.1667, 0.8333, 0.5008], ["Ga", 0.0, 0.0, 0.5008], ["Ga", 0.1667, 0.3333, 0.5008], ["Ga", 0.3333, 0.6667, 0.5008], ["Ga", 0.3333, 0.1667, 0.5008], ["Ga", 0.5, 0.5, 0.5008], ["Ga", 0.6667, 0.8333, 0.5008], ["Ga", 0.5, 0.0, 0.5008], ["Ga", 0.6667, 0.3333, 0.5008], ["Ga", 0.8333, 0.6667, 0.5008], ["Ga", 0.8333, 0.1667, 0.5008], ["N", 0.1667, 0.6667, 0.4868], ["N", 0.3333, 1.0, 0.4868], ["N", 0.1667, 0.1667, 0.4868], ["N", 0.3333, 0.5, 0.4868], ["N", 0.5, 0.8333, 0.4868], ["N", 0.5, 0.3333, 0.4868], ["N", 0.6667, 0.6667, 0.4868], ["N", 0.8333, 1.0, 0.4868], ["N", 0.6667, 0.1667, 0.4868], ["N", 0.8333, 0.5, 0.4868], ["N", 0.0, 0.8333, 0.4868], ["N", 1.0, 0.3333, 0.4868], ["Ga", 0.1667, 0.6667, 0.4439], ["Ga", 0.3333, 1.0, 0.4439], ["Ga", 0.1667, 0.1667, 0.4439], ["Ga", 0.3333, 0.5, 0.4439], ["Ga", 0.5, 0.8333, 0.4439], ["Ga", 0.5, 0.3333, 0.4439], ["Ga", 0.6667, 0.6667, 0.4439], ["Ga", 0.8333, 1.0, 0.4439], ["Ga", 0.6667, 0.1667, 0.4439], ["Ga", 0.8333, 0.5, 0.4439], ["Ga", 0.0, 0.8333, 0.4439], ["Ga", 1.0, 0.3333, 0.4439], ["N", 0.0, 0.5, 0.4299], ["N", 0.1667, 0.8333, 0.4299], ["N", 0.0, 0.0, 0.4299], ["N", 0.1667, 0.3333, 0.4299], ["N", 0.3333, 0.6667, 0.4299], ["N", 0.3333, 0.1667, 0.4299], ["N", 0.5, 0.5, 0.4299], ["N", 0.6667, 0.8333, 0.4299], ["N", 0.5, 0.0, 0.4299], ["N", 0.6667, 0.3333, 0.4299], ["N", 0.8333, 0.6667, 0.4299], ["N", 0.8333, 0.1667, 0.4299], ["Ga", 0.0, 0.5, 0.387], ["Ga", 0.1667, 0.8333, 0.387], ["Ga", 0.0, 0.0, 0.387], ["Ga", 0.1667, 0.3333, 0.387], ["Ga", 0.3333, 0.6667, 0.387], ["Ga", 0.3333, 0.1667, 0.387], ["Ga", 0.5, 0.5, 0.387], ["Ga", 0.6667, 0.8333, 0.387], ["Ga", 0.5, 0.0, 0.387], ["Ga", 0.6667, 0.3333, 0.387], ["Ga", 0.8333, 0.6667, 0.387], ["Ga", 0.8333, 0.1667, 0.387], ["N", 0.1667, 0.6667, 0.373], ["N", 0.3333, 1.0, 0.373], ["N", 0.1667, 0.1667, 0.373], ["N", 0.3333, 0.5, 0.373], ["N", 0.5, 0.8333, 0.373], ["N", 0.5, 0.3333, 0.373], ["N", 0.6667, 0.6667, 0.373], ["N", 0.8333, 1.0, 0.373], ["N", 0.6667, 0.1667, 0.373], ["N", 0.8333, 0.5, 0.373], ["N", 0.0, 0.8333, 0.373], ["N", 1.0, 0.3333, 0.373], ["H", 0.3333, 1.0, 0.3507], ["H", 0.1667, 0.1667, 0.3507], ["H", 0.3333, 0.5, 0.3507], ["H", 0.5, 0.8333, 0.3507], ["H", 0.6667, 0.6667, 0.3507], ["H", 0.6667, 0.1667, 0.3507], ["H", 0.8333, 0.5, 0.3507], ["H", 0.0, 0.8333, 0.3507], ["H", 1.0, 0.3333, 0.3507], ["Ga", 0.9947, 0.4973, 0.9995], ["Ga", 0.1677, 0.8339, 0.9983], ["Ga", 0.0024, 0.9989, 0.9998], ["Ga", 0.1654, 0.3351, 0.0017], ["Ga", 0.3319, 0.6631, 0.0033], ["Ga", 0.3363, 0.1745, 0.9983], ["Ga", 0.4977, 0.4969, 0.9996], ["Ga", 0.6628, 0.8292, 0.9983], ["Ga", 0.5011, 0.9979, 0.0004], ["Ga", 0.6692, 0.3333, 0.0018], ["Ga", 0.8345, 0.6663, 0.9985], ["Ga", 0.8372, 0.1641, 0.9999], ["N", 0.164, 0.666, 0.0135], ["N", 0.3332, 0.0029, 0.0126], ["N", 0.1679, 0.1671, 0.0141], ["N", 0.3336, 0.4969, 0.0156], ["N", 0.5, 0.8309, 0.0148], ["N", 0.5022, 0.3346, 0.0142], ["N", 0.6664, 0.6649, 0.0124], ["N", 0.8316, 0.9924, 0.0137], ["N", 0.6695, 0.1654, 0.014], ["N", 0.8341, 0.5029, 0.015], ["N", 0.001, 0.8319, 0.0133], ["N", 0.9975, 0.3344, 0.0147], ["Ga", 0.1655, 0.6667, 0.0566], ["Ga", 0.333, 0.0006, 0.0559], ["Ga", 0.1672, 0.1664, 0.0567], ["Ga", 0.3336, 0.4991, 0.0576], ["Ga", 0.501, 0.8336, 0.0572], ["Ga", 0.4999, 0.3335, 0.0568], ["Ga", 0.667, 0.6668, 0.0559], ["Ga", 0.833, 0.9985, 0.0564], ["Ga", 0.6674, 0.1665, 0.0567], ["Ga", 0.8339, 0.5011, 0.057], ["Ga", 0.0001, 0.8329, 0.0562], ["Ga", 0.9994, 0.3337, 0.057], ["N", 0.0, 0.5, 0.0709], ["N", 0.1667, 0.8333, 0.0709], ["N", 0.0, 0.0, 0.0709], ["N", 0.1667, 0.3333, 0.0709], ["N", 0.3333, 0.6667, 0.0709], ["N", 0.3333, 0.1667, 0.0709], ["N", 0.5, 0.5, 0.0709], ["N", 0.6667, 0.8333, 0.0709], ["N", 0.5, 0.0, 0.0709], ["N", 0.6667, 0.3333, 0.0709], ["N", 0.8333, 0.6667, 0.0709], ["N", 0.8333, 0.1667, 0.0709], ["Ga", 0.0, 0.5, 0.1138], ["Ga", 0.1667, 0.8333, 0.1138], ["Ga", 0.0, 0.0, 0.1138], ["Ga", 0.1667, 0.3333, 0.1138], ["Ga", 0.3333, 0.6667, 0.1138], ["Ga", 0.3333, 0.1667, 0.1138], ["Ga", 0.5, 0.5, 0.1138], ["Ga", 0.6667, 0.8333, 0.1138], ["Ga", 0.5, 0.0, 0.1138], ["Ga", 0.6667, 0.3333, 0.1138], ["Ga", 0.8333, 0.6667, 0.1138], ["Ga", 0.8333, 0.1667, 0.1138], ["N", 0.1667, 0.6667, 0.1278], ["N", 0.3333, 1.0, 0.1278], ["N", 0.1667, 0.1667, 0.1278], ["N", 0.3333, 0.5, 0.1278], ["N", 0.5, 0.8333, 0.1278], ["N", 0.5, 0.3333, 0.1278], ["N", 0.6667, 0.6667, 0.1278], ["N", 0.8333, 1.0, 0.1278], ["N", 0.6667, 0.1667, 0.1278], ["N", 0.8333, 0.5, 0.1278], ["N", 0.0, 0.8333, 0.1278], ["N", 1.0, 0.3333, 0.1278], ["Ga", 0.1667, 0.6667, 0.1707], ["Ga", 0.3333, 1.0, 0.1707], ["Ga", 0.1667, 0.1667, 0.1707], ["Ga", 0.3333, 0.5, 0.1707], ["Ga", 0.5, 0.8333, 0.1707], ["Ga", 0.5, 0.3333, 0.1707], ["Ga", 0.6667, 0.6667, 0.1707], ["Ga", 0.8333, 1.0, 0.1707], ["Ga", 0.6667, 0.1667, 0.1707], ["Ga", 0.8333, 0.5, 0.1707], ["Ga", 0.0, 0.8333, 0.1707], ["Ga", 1.0, 0.3333, 0.1707], ["N", 0.0, 0.5, 0.1847], ["N", 0.1667, 0.8333, 0.1847], ["N", 0.0, 0.0, 0.1847], ["N", 0.1667, 0.3333, 0.1847], ["N", 0.3333, 0.6667, 0.1847], ["N", 0.3333, 0.1667, 0.1847], ["N", 0.5, 0.5, 0.1847], ["N", 0.6667, 0.8333, 0.1847], ["N", 0.5, 0.0, 0.1847], ["N", 0.6667, 0.3333, 0.1847], ["N", 0.8333, 0.6667, 0.1847], ["N", 0.8333, 0.1667, 0.1847], ["Ga", 0.0, 0.5, 0.2276], ["Ga", 0.1667, 0.8333, 0.2276], ["Ga", 0.0, 0.0, 0.2276], ["Ga", 0.1667, 0.3333, 0.2276], ["Ga", 0.3333, 0.6667, 0.2276], ["Ga", 0.3333, 0.1667, 0.2276], ["Ga", 0.5, 0.5, 0.2276], ["Ga", 0.6667, 0.8333, 0.2276], ["Ga", 0.5, 0.0, 0.2276], ["Ga", 0.6667, 0.3333, 0.2276], ["Ga", 0.8333, 0.6667, 0.2276], ["Ga", 0.8333, 0.1667, 0.2276], ["N", 0.1667, 0.6667, 0.2416], ["N", 0.3333, 1.0, 0.2416], ["N", 0.1667, 0.1667, 0.2416], ["N", 0.3333, 0.5, 0.2416], ["N", 0.5, 0.8333, 0.2416], ["N", 0.5, 0.3333, 0.2416], ["N", 0.6667, 0.6667, 0.2416], ["N", 0.8333, 1.0, 0.2416], ["N", 0.6667, 0.1667, 0.2416], ["N", 0.8333, 0.5, 0.2416], ["N", 0.0, 0.8333, 0.2416], ["N", 1.0, 0.3333, 0.2416], ["H", 0.3333, 1.0, 0.2639], ["H", 0.1667, 0.1667, 0.2639], ["H", 0.3333, 0.5, 0.2639], ["H", 0.5, 0.8333, 0.2639], ["H", 0.6667, 0.6667, 0.2639], ["H", 0.6667, 0.1667, 0.2639], ["H", 0.8333, 0.5, 0.2639], ["H", 0.0, 0.8333, 0.2639], ["H", 1.0, 0.3333, 0.2639], ["O", 0.835, 0.0339, 0.7592], ["O", 0.4012, 0.1476, 0.7204], ["O", 0.4172, 0.5297, 0.9078], ["O", 0.1888, 0.4531, 0.764], ["O", 0.8593, 0.1364, 0.9613], ["O", 0.395, 0.8772, 0.7077], ["Er", 0.5341, 0.7867, 0.6871], ["O", 0.8825, 0.8625, 0.9102], ["O", 0.7601, 0.5288, 0.8462], ["O", 0.0311, 0.0056, 0.9589], ["Er", 0.0843, 0.2939, 0.8764], ["O", 0.401, 0.7568, 0.914], ["Ti", 0.707, 0.6626, 0.8355], ["O", 0.7038, 0.078, 0.8097], ["O", 0.5154, 0.5718, 0.8464], ["Er", 0.9049, 0.9223, 0.792], ["Er", 0.8918, 0.8465, 0.6787], ["O", 0.6979, 0.8373, 0.6553], ["Er", 0.3709, 0.0432, 0.9346], ["Ti", 0.2381, 0.0948, 0.8747], ["Ti", 0.817, 0.4974, 0.9385], ["O", 0.905, 0.3815, 0.7127], ["O", 0.7023, 0.3802, 0.785], ["O", 0.9553, 0.5691, 0.7696], ["O", 0.2057, 0.255, 0.9121], ["O", 0.85, 0.1828, 0.6547], ["O", 0.3092, 0.1757, 0.6565], ["O", 0.1475, 0.6445, 0.7272], ["O", 0.3635, 0.3664, 0.7899], ["Ti", 0.2349, 0.0612, 0.7381], ["O", 0.8666, 0.1723, 0.8532], ["O", 0.1728, 0.8376, 0.9568], ["O", 0.1448, 0.8467, 0.6561], ["O", 0.2619, 0.7832, 0.7942], ["O", 0.2957, 0.2485, 0.8402], ["O", 0.6925, 0.954, 0.8836], ["Ti", 0.4621, 0.6596, 0.9393], ["Er", 0.9773, 0.5636, 0.868], ["Er", 0.3642, 0.6629, 0.87], ["O", 0.4994, 0.8632, 0.8406], ["O", 0.1675, 0.9666, 0.9085], ["O", 0.6767, 0.9888, 0.7109], ["Er", 0.1535, 0.4813, 0.6846], ["O", 0.5054, 0.9899, 0.961], ["Ti", 0.515, 0.8092, 0.8024], ["O", 0.3167, 0.6304, 0.9634], ["O", 0.6174, 0.1808, 0.859], ["O", 0.7752, 0.6527, 0.8], ["Ti", 0.8854, 0.2255, 0.8126], ["Ti", 0.2344, 0.1467, 0.8001], ["O", 0.3903, 0.6214, 0.7992], ["Er", 0.1463, 0.5535, 0.8005], ["Ti", 0.7387, 0.6505, 0.7375], ["Ti", 0.8743, 0.9651, 0.8808], ["O", 0.9384, 0.703, 0.7085], ["O", 0.0951, 0.2651, 0.7029], ["Er", 0.6864, 0.0172, 0.9319], ["O", 0.8105, 0.4065, 0.9013], ["Er", 0.5187, 0.3252, 0.7538], ["O", 0.472, 0.4991, 0.9592], ["O", 0.2224, 0.4556, 0.8406], ["Er", 0.0445, 0.2388, 0.7494], ["Ti", 0.3736, 0.5049, 0.7544], ["O", 0.3587, 0.1311, 0.7786], ["Er", 0.1646, 0.6371, 0.9321], ["Ti", 0.1888, 0.8321, 0.8251], ["Ti", 0.4184, 0.3724, 0.9258], ["Ti", 0.0493, 0.1692, 0.9408], ["Ti", 0.6618, 0.0493, 0.8509], ["O", 0.205, 0.883, 0.745], ["O", 0.0106, 0.6872, 0.8239], ["O", 0.9385, 0.4204, 0.8257], ["O", 0.0176, 0.5097, 0.6559], ["O", 0.7004, 0.7341, 0.7089], ["O", 0.3451, 0.651, 0.6592], ["O", 0.9104, 0.3091, 0.773], ["O", 0.5095, 0.8854, 0.7644], ["O", 0.8292, 0.8309, 0.8503], ["O", 0.2753, 0.9845, 0.8537], ["Er", 0.7014, 0.1673, 0.6824], ["O", 0.8544, 0.6725, 0.9574], ["O", 0.6244, 0.8059, 0.9568], ["O", 0.1392, 0.3232, 0.9622], ["O", 0.0579, 0.0734, 0.8676], ["O", 0.6699, 0.196, 0.7415], ["O", 0.5748, 0.5653, 0.7574], ["O", 0.7229, 0.4717, 0.7282], ["O", 0.9983, 0.6782, 0.9114], ["O", 0.6796, 0.3332, 0.6579], ["O", 0.6725, 0.8075, 0.8055], ["O", 0.9783, 0.5062, 0.9587], ["Ti", 0.329, 0.7795, 0.7388], ["O", 0.3654, 0.2097, 0.9579], ["Ti", 0.8265, 0.3774, 0.748], ["Ti", 0.6187, 0.2797, 0.8928], ["O", 0.0156, 0.1768, 0.8056], ["O", 0.8266, 0.6635, 0.6531], ["O", 0.4071, 0.2068, 0.8964], ["O", 0.7013, 0.3682, 0.9625], ["O", 0.1922, 0.3462, 0.6527], ["Ti", 0.1518, 0.1839, 0.6738], ["Er", 0.8492, 0.5144, 0.6797], ["Er", 0.3216, 0.9987, 0.6781], ["O", 0.1243, 0.104, 0.7643], ["O", 0.5926, 0.1424, 0.9159], ["O", 0.5994, 0.4252, 0.9158], ["O", 0.3415, 0.3589, 0.7339], ["O", 0.0112, 0.0427, 0.6529], ["O", 0.511, 0.0106, 0.657], ["Ti", 0.8302, 0.5211, 0.8069], ["O", 0.3931, 0.6514, 0.7278], ["O", 0.1238, 0.5051, 0.893], ["Ti", 0.0345, 0.7185, 0.7415], ["O", 0.9073, 0.79, 0.7558], ["Ti", 0.6768, 0.0311, 0.7484], ["Ti", 0.0147, 0.8366, 0.9303], ["Ti", 0.3643, 0.4332, 0.8262], ["O", 0.1333, 0.0335, 0.7037], ["O", 0.9278, 0.1341, 0.9089], ["O", 0.1175, 0.9644, 0.8107], ["O", 0.2071, 0.709, 0.8522]]}, "structure_after_r2scan": {"lattice_angstrom": [[9.567, 5.524, 0.0], [-9.567, 5.524, 0.0], [0.0, 0.0, 45.651]], "sites_fractional": [["Ga", 0.0045, 0.5013, 0.6158], ["Ga", 0.1615, 0.832, 0.6167], ["Ga", 0.9993, 0.003, 0.6123], ["Ga", 0.1679, 0.334, 0.6123], ["Ga", 0.3361, 0.6666, 0.6182], ["Ga", 0.3287, 0.1655, 0.6162], ["Ga", 0.5006, 0.5008, 0.6078], ["Ga", 0.672, 0.8369, 0.6166], ["Ga", 0.5008, 0.0038, 0.6162], ["Ga", 0.6721, 0.334, 0.6179], ["Ga", 0.8343, 0.6662, 0.6144], ["Ga", 0.8351, 0.1674, 0.6158], ["N", 0.1714, 0.6692, 0.6021], ["N", 0.3318, 0.0007, 0.6018], ["N", 0.1682, 0.1678, 0.5993], ["N", 0.3351, 0.5031, 0.5999], ["N", 0.5017, 0.8346, 0.603], ["N", 0.5014, 0.3319, 0.6027], ["N", 0.6678, 0.6678, 0.6004], ["N", 0.8322, 0.0009, 0.5999], ["N", 0.667, 0.1686, 0.6012], ["N", 0.8358, 0.4997, 0.6014], ["N", 0.9979, 0.8343, 0.6002], ["N", 0.0014, 0.3349, 0.6004], ["Ga", 0.1676, 0.6672, 0.559], ["Ga", 0.333, 0.9995, 0.5588], ["Ga", 0.1671, 0.1666, 0.5572], ["Ga", 0.3322, 0.5012, 0.557], ["Ga", 0.5, 0.8336, 0.5593], ["Ga", 0.5005, 0.3308, 0.558], ["Ga", 0.6688, 0.6691, 0.5573], ["Ga", 0.8326, 0.0004, 0.5578], ["Ga", 0.6667, 0.1667, 0.5587], ["Ga", 0.8338, 0.4994, 0.5585], ["Ga", 0.0004, 0.8335, 0.5578], ["Ga", 0.999, 0.3334, 0.558], ["N", 0.0, 0.5, 0.5437], ["N", 0.1667, 0.8333, 0.5437], ["N", 0.0, 0.0, 0.5437], ["N", 0.1667, 0.3333, 0.5437], ["N", 0.3333, 0.6667, 0.5437], ["N", 0.3333, 0.1667, 0.5437], ["N", 0.5, 0.5, 0.5437], ["N", 0.6667, 0.8333, 0.5437], ["N", 0.5, 0.0, 0.5437], ["N", 0.6667, 0.3333, 0.5437], ["N", 0.8333, 0.6667, 0.5437], ["N", 0.8333, 0.1667, 0.5437], ["Ga", 0.0, 0.5, 0.5008], ["Ga", 0.1667, 0.8333, 0.5008], ["Ga", 0.0, 0.0, 0.5008], ["Ga", 0.1667, 0.3333, 0.5008], ["Ga", 0.3333, 0.6667, 0.5008], ["Ga", 0.3333, 0.1667, 0.5008], ["Ga", 0.5, 0.5, 0.5008], ["Ga", 0.6667, 0.8333, 0.5008], ["Ga", 0.5, 0.0, 0.5008], ["Ga", 0.6667, 0.3333, 0.5008], ["Ga", 0.8333, 0.6667, 0.5008], ["Ga", 0.8333, 0.1667, 0.5008], ["N", 0.1667, 0.6667, 0.4868], ["N", 0.3333, 1.0, 0.4868], ["N", 0.1667, 0.1667, 0.4868], ["N", 0.3333, 0.5, 0.4868], ["N", 0.5, 0.8333, 0.4868], ["N", 0.5, 0.3333, 0.4868], ["N", 0.6667, 0.6667, 0.4868], ["N", 0.8333, 1.0, 0.4868], ["N", 0.6667, 0.1667, 0.4868], ["N", 0.8333, 0.5, 0.4868], ["N", 0.0, 0.8333, 0.4868], ["N", 1.0, 0.3333, 0.4868], ["Ga", 0.1667, 0.6667, 0.4439], ["Ga", 0.3333, 1.0, 0.4439], ["Ga", 0.1667, 0.1667, 0.4439], ["Ga", 0.3333, 0.5, 0.4439], ["Ga", 0.5, 0.8333, 0.4439], ["Ga", 0.5, 0.3333, 0.4439], ["Ga", 0.6667, 0.6667, 0.4439], ["Ga", 0.8333, 1.0, 0.4439], ["Ga", 0.6667, 0.1667, 0.4439], ["Ga", 0.8333, 0.5, 0.4439], ["Ga", 0.0, 0.8333, 0.4439], ["Ga", 1.0, 0.3333, 0.4439], ["N", 0.0, 0.5, 0.4299], ["N", 0.1667, 0.8333, 0.4299], ["N", 0.0, 0.0, 0.4299], ["N", 0.1667, 0.3333, 0.4299], ["N", 0.3333, 0.6667, 0.4299], ["N", 0.3333, 0.1667, 0.4299], ["N", 0.5, 0.5, 0.4299], ["N", 0.6667, 0.8333, 0.4299], ["N", 0.5, 0.0, 0.4299], ["N", 0.6667, 0.3333, 0.4299], ["N", 0.8333, 0.6667, 0.4299], ["N", 0.8333, 0.1667, 0.4299], ["Ga", 0.0, 0.5, 0.387], ["Ga", 0.1667, 0.8333, 0.387], ["Ga", 0.0, 0.0, 0.387], ["Ga", 0.1667, 0.3333, 0.387], ["Ga", 0.3333, 0.6667, 0.387], ["Ga", 0.3333, 0.1667, 0.387], ["Ga", 0.5, 0.5, 0.387], ["Ga", 0.6667, 0.8333, 0.387], ["Ga", 0.5, 0.0, 0.387], ["Ga", 0.6667, 0.3333, 0.387], ["Ga", 0.8333, 0.6667, 0.387], ["Ga", 0.8333, 0.1667, 0.387], ["N", 0.1667, 0.6667, 0.373], ["N", 0.3333, 1.0, 0.373], ["N", 0.1667, 0.1667, 0.373], ["N", 0.3333, 0.5, 0.373], ["N", 0.5, 0.8333, 0.373], ["N", 0.5, 0.3333, 0.373], ["N", 0.6667, 0.6667, 0.373], ["N", 0.8333, 1.0, 0.373], ["N", 0.6667, 0.1667, 0.373], ["N", 0.8333, 0.5, 0.373], ["N", 0.0, 0.8333, 0.373], ["N", 1.0, 0.3333, 0.373], ["H", 0.3333, 1.0, 0.3507], ["H", 0.1667, 0.1667, 0.3507], ["H", 0.3333, 0.5, 0.3507], ["H", 0.5, 0.8333, 0.3507], ["H", 0.6667, 0.6667, 0.3507], ["H", 0.6667, 0.1667, 0.3507], ["H", 0.8333, 0.5, 0.3507], ["H", 0.0, 0.8333, 0.3507], ["H", 1.0, 0.3333, 0.3507], ["Ga", 0.9962, 0.4977, 0.0], ["Ga", 0.1673, 0.8333, 0.9977], ["Ga", 0.0001, 0.9968, 0.9998], ["Ga", 0.1649, 0.3334, 0.0013], ["Ga", 0.3303, 0.663, 0.0026], ["Ga", 0.3345, 0.173, 0.9979], ["Ga", 0.4964, 0.4989, 0.9989], ["Ga", 0.6604, 0.8294, 0.9971], ["Ga", 0.4996, 0.9979, 0.9997], ["Ga", 0.6675, 0.3346, 0.0008], ["Ga", 0.8342, 0.6664, 0.9986], ["Ga", 0.8364, 0.1646, 0.0001], ["N", 0.1636, 0.6664, 0.0136], ["N", 0.3322, 0.0026, 0.0124], ["N", 0.1658, 0.1651, 0.0139], ["N", 0.3321, 0.4973, 0.0151], ["N", 0.4987, 0.8307, 0.0142], ["N", 0.5003, 0.3355, 0.0136], ["N", 0.6661, 0.6661, 0.0118], ["N", 0.8297, 0.9922, 0.0133], ["N", 0.6686, 0.1667, 0.0134], ["N", 0.8338, 0.5023, 0.0146], ["N", 0.001, 0.8316, 0.0131], ["N", 0.9982, 0.3339, 0.0145], ["Ga", 0.1657, 0.667, 0.0566], ["Ga", 0.3328, 0.0006, 0.0558], ["Ga", 0.167, 0.1662, 0.0566], ["Ga", 0.3334, 0.4993, 0.0573], ["Ga", 0.5008, 0.8335, 0.0568], ["Ga", 0.4996, 0.3336, 0.0565], ["Ga", 0.6668, 0.667, 0.0557], ["Ga", 0.8324, 0.9981, 0.0563], ["Ga", 0.6671, 0.1668, 0.0564], ["Ga", 0.8337, 0.5008, 0.0569], ["Ga", 0.0003, 0.8329, 0.0562], ["Ga", 0.9997, 0.3336, 0.057], ["N", 0.0, 0.5, 0.0709], ["N", 0.1667, 0.8333, 0.0709], ["N", 0.0, 0.0, 0.0709], ["N", 0.1667, 0.3333, 0.0709], ["N", 0.3333, 0.6667, 0.0709], ["N", 0.3333, 0.1667, 0.0709], ["N", 0.5, 0.5, 0.0709], ["N", 0.6667, 0.8333, 0.0709], ["N", 0.5, 0.0, 0.0709], ["N", 0.6667, 0.3333, 0.0709], ["N", 0.8333, 0.6667, 0.0709], ["N", 0.8333, 0.1667, 0.0709], ["Ga", 0.0, 0.5, 0.1138], ["Ga", 0.1667, 0.8333, 0.1138], ["Ga", 0.0, 0.0, 0.1138], ["Ga", 0.1667, 0.3333, 0.1138], ["Ga", 0.3333, 0.6667, 0.1138], ["Ga", 0.3333, 0.1667, 0.1138], ["Ga", 0.5, 0.5, 0.1138], ["Ga", 0.6667, 0.8333, 0.1138], ["Ga", 0.5, 0.0, 0.1138], ["Ga", 0.6667, 0.3333, 0.1138], ["Ga", 0.8333, 0.6667, 0.1138], ["Ga", 0.8333, 0.1667, 0.1138], ["N", 0.1667, 0.6667, 0.1278], ["N", 0.3333, 1.0, 0.1278], ["N", 0.1667, 0.1667, 0.1278], ["N", 0.3333, 0.5, 0.1278], ["N", 0.5, 0.8333, 0.1278], ["N", 0.5, 0.3333, 0.1278], ["N", 0.6667, 0.6667, 0.1278], ["N", 0.8333, 1.0, 0.1278], ["N", 0.6667, 0.1667, 0.1278], ["N", 0.8333, 0.5, 0.1278], ["N", 0.0, 0.8333, 0.1278], ["N", 1.0, 0.3333, 0.1278], ["Ga", 0.1667, 0.6667, 0.1707], ["Ga", 0.3333, 1.0, 0.1707], ["Ga", 0.1667, 0.1667, 0.1707], ["Ga", 0.3333, 0.5, 0.1707], ["Ga", 0.5, 0.8333, 0.1707], ["Ga", 0.5, 0.3333, 0.1707], ["Ga", 0.6667, 0.6667, 0.1707], ["Ga", 0.8333, 1.0, 0.1707], ["Ga", 0.6667, 0.1667, 0.1707], ["Ga", 0.8333, 0.5, 0.1707], ["Ga", 0.0, 0.8333, 0.1707], ["Ga", 1.0, 0.3333, 0.1707], ["N", 0.0, 0.5, 0.1847], ["N", 0.1667, 0.8333, 0.1847], ["N", 0.0, 0.0, 0.1847], ["N", 0.1667, 0.3333, 0.1847], ["N", 0.3333, 0.6667, 0.1847], ["N", 0.3333, 0.1667, 0.1847], ["N", 0.5, 0.5, 0.1847], ["N", 0.6667, 0.8333, 0.1847], ["N", 0.5, 0.0, 0.1847], ["N", 0.6667, 0.3333, 0.1847], ["N", 0.8333, 0.6667, 0.1847], ["N", 0.8333, 0.1667, 0.1847], ["Ga", 0.0, 0.5, 0.2276], ["Ga", 0.1667, 0.8333, 0.2276], ["Ga", 0.0, 0.0, 0.2276], ["Ga", 0.1667, 0.3333, 0.2276], ["Ga", 0.3333, 0.6667, 0.2276], ["Ga", 0.3333, 0.1667, 0.2276], ["Ga", 0.5, 0.5, 0.2276], ["Ga", 0.6667, 0.8333, 0.2276], ["Ga", 0.5, 0.0, 0.2276], ["Ga", 0.6667, 0.3333, 0.2276], ["Ga", 0.8333, 0.6667, 0.2276], ["Ga", 0.8333, 0.1667, 0.2276], ["N", 0.1667, 0.6667, 0.2416], ["N", 0.3333, 1.0, 0.2416], ["N", 0.1667, 0.1667, 0.2416], ["N", 0.3333, 0.5, 0.2416], ["N", 0.5, 0.8333, 0.2416], ["N", 0.5, 0.3333, 0.2416], ["N", 0.6667, 0.6667, 0.2416], ["N", 0.8333, 1.0, 0.2416], ["N", 0.6667, 0.1667, 0.2416], ["N", 0.8333, 0.5, 0.2416], ["N", 0.0, 0.8333, 0.2416], ["N", 1.0, 0.3333, 0.2416], ["H", 0.3333, 1.0, 0.2639], ["H", 0.1667, 0.1667, 0.2639], ["H", 0.3333, 0.5, 0.2639], ["H", 0.5, 0.8333, 0.2639], ["H", 0.6667, 0.6667, 0.2639], ["H", 0.6667, 0.1667, 0.2639], ["H", 0.8333, 0.5, 0.2639], ["H", 0.0, 0.8333, 0.2639], ["H", 1.0, 0.3333, 0.2639], ["O", 0.8228, 0.0285, 0.7554], ["O", 0.3962, 0.1413, 0.7184], ["O", 0.3945, 0.5303, 0.908], ["O", 0.1718, 0.4299, 0.7632], ["O", 0.8595, 0.1414, 0.961], ["O", 0.3648, 0.8324, 0.7035], ["Er", 0.5272, 0.7635, 0.6878], ["O", 0.8715, 0.8451, 0.9071], ["O", 0.7254, 0.4776, 0.8496], ["O", 0.0153, 0.996, 0.9583], ["Er", 0.0727, 0.2829, 0.8778], ["O", 0.3812, 0.7545, 0.9113], ["Ti", 0.7062, 0.6348, 0.8406], ["O", 0.6989, 0.0601, 0.8097], ["O", 0.5138, 0.5657, 0.8464], ["Er", 0.8774, 0.9206, 0.792], ["Er", 0.8859, 0.8375, 0.6808], ["O", 0.6912, 0.8234, 0.6561], ["Er", 0.3636, 0.0379, 0.9338], ["Ti", 0.2216, 0.0653, 0.8736], ["Ti", 0.8301, 0.4964, 0.9395], ["O", 0.9096, 0.3787, 0.7122], ["O", 0.6647, 0.3377, 0.7862], ["O", 0.9134, 0.5408, 0.7726], ["O", 0.1994, 0.2501, 0.9112], ["O", 0.8313, 0.1666, 0.6549], ["O", 0.2972, 0.1597, 0.6567], ["O", 0.1304, 0.6315, 0.7371], ["O", 0.3449, 0.3713, 0.7933], ["Ti", 0.2288, 0.067, 0.7373], ["O", 0.8623, 0.1662, 0.8531], ["O", 0.17, 0.8324, 0.9563], ["O", 0.1398, 0.8382, 0.6558], ["O", 0.1459, 0.7541, 0.7885], ["O", 0.2856, 0.2156, 0.8398], ["O", 0.6834, 0.9516, 0.8851], ["Ti", 0.453, 0.6659, 0.9377], ["Er", 0.9541, 0.5383, 0.8683], ["Er", 0.3372, 0.6489, 0.8676], ["O", 0.4928, 0.8492, 0.8401], ["O", 0.1545, 0.9563, 0.9093], ["O", 0.6484, 0.972, 0.7081], ["Er", 0.1542, 0.4688, 0.6832], ["O", 0.5014, 0.9907, 0.9602], ["Ti", 0.5076, 0.8145, 0.7995], ["O", 0.3099, 0.636, 0.9623], ["O", 0.6083, 0.1659, 0.8585], ["O", 0.7257, 0.6041, 0.8039], ["Ti", 0.8758, 0.2143, 0.8126], ["Ti", 0.2041, 0.1335, 0.7989], ["O", 0.3573, 0.6468, 0.7907], ["Er", 0.1224, 0.5466, 0.7957], ["Ti", 0.734, 0.6378, 0.7385], ["Ti", 0.8616, 0.9534, 0.8786], ["O", 0.9302, 0.6965, 0.7135], ["O", 0.0902, 0.2596, 0.7022], ["Er", 0.6838, 0.0226, 0.9318], ["O", 0.7931, 0.4053, 0.9026], ["Er", 0.5124, 0.3095, 0.751], ["O", 0.4686, 0.5089, 0.9587], ["O", 0.2248, 0.4352, 0.8438], ["Er", 0.0288, 0.2251, 0.7476], ["Ti", 0.3545, 0.4778, 0.7562], ["O", 0.3362, 0.1299, 0.7767], ["Er", 0.1631, 0.6417, 0.9306], ["Ti", 0.1264, 0.8043, 0.8264], ["Ti", 0.3894, 0.3704, 0.9278], ["Ti", 0.0347, 0.1604, 0.9415], ["Ti", 0.6508, 0.0332, 0.8515], ["O", 0.1989, 0.8885, 0.7387], ["O", 0.9508, 0.6932, 0.8377], ["O", 0.9205, 0.4119, 0.8248], ["O", 0.0184, 0.5049, 0.6564], ["O", 0.6968, 0.7268, 0.7103], ["O", 0.3461, 0.6368, 0.6582], ["O", 0.8987, 0.2968, 0.7726], ["O", 0.4856, 0.8917, 0.7618], ["O", 0.7971, 0.8335, 0.8456], ["O", 0.2422, 0.9396, 0.8539], ["Er", 0.6856, 0.1624, 0.6816], ["O", 0.8573, 0.6712, 0.9575], ["O", 0.6198, 0.8128, 0.9554], ["O", 0.1467, 0.3173, 0.9615], ["O", 0.0449, 0.0652, 0.8676], ["O", 0.6655, 0.1899, 0.7374], ["O", 0.5593, 0.5351, 0.7547], ["O", 0.7164, 0.4561, 0.7273], ["O", 0.9916, 0.6688, 0.9109], ["O", 0.6908, 0.3419, 0.6584], ["O", 0.6504, 0.7978, 0.792], ["O", 0.9827, 0.5006, 0.9587], ["Ti", 0.3209, 0.7529, 0.7374], ["O", 0.354, 0.2009, 0.9572], ["Ti", 0.8234, 0.3706, 0.7464], ["Ti", 0.5991, 0.2676, 0.8912], ["O", 0.0045, 0.1646, 0.8042], ["O", 0.8329, 0.662, 0.6545], ["O", 0.3908, 0.1565, 0.8915], ["O", 0.6945, 0.3719, 0.9613], ["O", 0.1849, 0.3362, 0.6523], ["Ti", 0.1411, 0.1691, 0.6735], ["Er", 0.8583, 0.5171, 0.6816], ["Er", 0.3075, 0.9808, 0.6805], ["O", 0.0961, 0.0834, 0.7628], ["O", 0.59, 0.1444, 0.9166], ["O", 0.5418, 0.393, 0.9103], ["O", 0.3162, 0.3212, 0.7378], ["O", 0.9988, 0.0279, 0.6529], ["O", 0.4973, 0.022, 0.6567], ["Ti", 0.7888, 0.4732, 0.8077], ["O", 0.3746, 0.6211, 0.7255], ["O", 0.1134, 0.5021, 0.8916], ["Ti", 0.0343, 0.7262, 0.7493], ["O", 0.8878, 0.7719, 0.7615], ["Ti", 0.6614, 0.022, 0.7453], ["Ti", 0.0006, 0.826, 0.9299], ["Ti", 0.3613, 0.4032, 0.8316], ["O", 0.1183, 0.0272, 0.7029], ["O", 0.9185, 0.1272, 0.909], ["O", 0.0891, 0.9577, 0.8113], ["O", 0.1729, 0.6662, 0.8414]]}, "definitions": "The barrier for holes is the channel's valence edge less the insulator's, and that for electrons is the insulator's conduction edge less the channel's. By our own rule, the glass's valence edge passes over one filled level for every 20 anions, which in oxides usually puts it 0.2 to 0.7 eV under the highest, and with nitrogen can put it further. Its conduction edge passes over up to as many empty levels that are spread over fewer than ten atoms.", "notes_on_the_results": {"known_limit": "Against 12 measured cases on GaN and SiC, ten of this method's conduction edges were within about 0.8 eV, as often high as low. MgO's was about 3 eV too low, and that of an oxide of Al and Ti 1.5 eV too high. So a change in the barrier for electrons between insulators was no better than predicting none. Where our DFT code holds a lanthanide's 4f shell in the core, it uses pslibrary's PAW files with an added f projector. That projector was set by agreement with VASP, so a repeat in VASP isn't wholly independent. "}, "run_times": ["r²SCAN and HSE06 on the channel's crystal in our DFT code (4 atoms): 11 s on 16 vCPUs (Intel Xeon).", "melt, quench and vibrations of the glass with PET-MAD, 6 runs (98 atoms): 1,805 to 2,262 s each on 4 vCPUs (AMD EPYC).", "r²SCAN relaxation of the glass in our DFT code, 6 runs (98 atoms): 134 to 390 s each on 16 vCPUs (AMD EPYC).", "levels of the glass in our DFT code, once with HSE06 and twice with dielectric-dependent PBE0, 6 runs (98 atoms): 237 to 1,114 s each on 16 vCPUs (AMD EPYC, Intel Xeon).", "melt and quench of the insulator on the channel with PET-MAD, 10 runs (289 atoms): 1,018 to 2,048 s each on 16 vCPUs (AMD EPYC).", "r²SCAN relaxation of the stack in our DFT code, 10 runs (379 atoms): 440 to 1,015 s each on 16 vCPUs (AMD EPYC, Intel Xeon)."]}